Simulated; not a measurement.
{"formula": "Pd12Ga3Sb", "space_group": "P4/mmm", "property": "optical response and colour of a metal", "method": {"name": "r²SCAN", "program": "dft", "known_error": "In our tests on 21 metals, its reflectance near 633 nm missed the measured one by 4 percentage points in the median, but by 19 to 28 in copper, TiN and AuAl₂, and in an earlier test by 38 in VN."}, "notes": ["The spectrum is that of independent particles, without local fields or spin–orbit coupling. The free electrons' damping isn't calculated, but taken as 0.1 eV. The transitions between bands are smeared by 0.1 eV, and their lifetimes, which would smooth peaks and dips, are left out.", "A reflectance is a flat surface's at normal incidence, and the colour is that of its mirror reflection in daylight. They and ε are means over polarisations. The film is free-standing and has that mean ε, and the sunlight is AM1.5G. The sphere is far smaller than the wavelength, and a value for a range is a mean over photon energy.", "The lowest plasmon is taken as the first energy at which ε₁ rises through zero with an ε₂ under 2, or under 5 if that zero is sharp."], "structure": {"cell": {"a": 3.931, "c": 15.576}, "sites": [["Pd", "1a", 0, 0, 0], ["Pd", "1b", 0, 0, 0.5], ["Pd", "2g", 0, 0, 0.246], ["Pd", "4i", 0, 0.5, 0.1224], ["Pd", "4i", 0, 0.5, 0.3685], ["Ga", "1c", 0.5, 0.5, 0], ["Ga", "2h", 0.5, 0.5, 0.2419], ["Sb", "1d", 0.5, 0.5, 0.5]], "relaxed_in": "r²SCAN", "starting_structure": "a calculated one from the Alexandria database"}, "values": {"unscreened_plasma_energy_of_free_electrons_eV": 3.33, "least_unscreened_plasma_energy_over_polarisations_eV": 2.8, "polarisation_of_plasmon_and_onset": "across c", "lowest_plasmon_eV": null, "interband_onset_eV": null, "reflectance_percent": {"450 nm": 64, "550 nm": 63, "633 nm": 63, "650 nm": 64}, "permittivity_at_633_nm": {"ε1": -5.6, "ε2": 30}, "interband_ε2": {"0.5 eV": 37, "0.75 eV": 35, "1 eV": 32, "1.25 eV": 44, "1.5 eV": 45, "2 eV": 29, "3 eV": 13, "5 eV": 5.5}, "plasmonic_quality_−ε1/ε2_at_633_nm": 0.19, "colour_CIELAB": {"L*": 84, "a*": 0, "b*": -1, "C*": 1}, "sunlight_absorbed_by_an_opaque_piece_percent": 37, "daylight_through_a_10_nm_film_percent": 15, "width_of_hyperbolic_range_eV": 0.0, "absorption_of_a_small_sphere_in_water_um2_per_um3": {"400 to 700 nm": 12, "700 to 1350 nm": 3.1}, "mean_interband_ε2_from_800_to_2500_nm": 38}, "ground_state": {"method": "r²SCAN", "program": "dft", "energy_above_hull_meV_per_atom": 50, "magnetic_order": "none"}, "notes_on_the_results": {"notes": ["The free electrons' plasma energy is 3.33 eV (3.6 across c and 2.8 along c). The plasmon is given for light polarised across c, where the crystal conducts best. That polarisation's ε₁ first rises through zero at 0.64 eV, but with an ε₂ of 36 that is too damped to count as a plasmon. That polarisation has no plasmon up to 24 eV.", "Up to 8 eV, the mean ε₂ of the transitions between bands has a local peak of 45 at 1.4 eV. For light polarised across c, the ε₂ of the transitions between bands is already over 1 at 0.3 eV, the lowest energy that is looked at, so no onset is given.", "The absorption of a small sphere of it in water has no strong, clear peak between 0.5 and 5 eV, but rises to 88 μm² per μm³ by 5 eV. The sphere's plasmon needs ε₁ near −3.5 and a small ε₂.", "From 7.82 eV to 7.90 eV, ε₁ is negative for one polarisation and positive for another, and that is the widest of several such stretches. But to count as hyperbolic it has to be larger in size than ε₂ in both, and no such range is 0.05 eV wide. Within that stretch it comes nearest at 7.85 eV, where ε is 0.03 + 3.4i across c and −0.03 + 3.3i along c."]}, "run_times": {"this_property": ["r²SCAN single point with independent-particle optics (16 atoms, 256 k-points, 128-point k-mesh for the optics, 270 bands, k·p interpolation between the k-points): 3.0 min on 4 vCPUs (AMD EPYC)."]}}